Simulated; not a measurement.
{"formula": "W3Se2S4", "space_group": "P-6m2", "property": "second-order optical susceptibility", "method": {"name": "r²SCAN perturbation theory to third order, for the electrons at low frequency with the ions held, on the structure from r²SCAN+rVV10", "program": "The DFT code, with our own scripts for the figures over directions", "known_error": "In our tests on CdTe, ZnGeP₂, GaAs and ZnO, whose gaps in r²SCAN are under 1.5 eV, the largest entries were 1.2, 1.2, 1.35 and 3.2 times those measured with infrared light (ZnO's by Zu et al., arXiv:2304.14532), and a smaller entry was far rougher."}, "notes": ["The response has local fields but no excitons, and keeps r²SCAN's own gap, which is about 1.3 eV on its k-mesh, though a mesh can miss the band edges.", "d is half of χ⁽²⁾, in Voigt's notation with x along a and z along c. Symmetry, and Kleinman's at low frequency, gives the entries that aren't listed, and all change sign in the inverted crystal.", "A powder's d is Kurtz and Perry's root mean square over orientations, which ignores phase matching. The largest d is a size, without its sign.", "A direction in square brackets is a lattice vector's.", "The values leave out spin–orbit coupling.", "The remaining notes are on the crystal's structure and ground state.", "With spin–orbit coupling a gap in r²SCAN+rVV10 is usually too narrow, so it needn't be nearer the real one than the gap without."], "caution": "The crystal's structure or ground state is in some doubt; see the notes after the results.", "structure": {"cell": {"a": 3.21, "c": 19.665}, "sites": [["W", "1a", 0, 0, 0], ["W", "2h", "1/3", "2/3", 0.3271], ["Se", "2h", "1/3", "2/3", 0.0864], ["S", "2g", 0, 0, 0.2483], ["S", "2g", 0, 0, 0.4058]], "relaxed_in": "r²SCAN+rVV10", "starting_structure": "a calculated one from the Alexandria database"}, "values": {"powder_d_pm_per_V": 10.2, "largest_d_with_pump_and_harmonic_polarised_alike_pm_per_V": 14.8, "light_polarised_for_that_d": "along [1 −1 0]", "d_pm_per_V": {"d22": 14.8}, "refractive_indices_for_light_polarised": {"across c": 3.653, "along c": 2.249}, "miller_ratio_pm_per_V": 0.012}, "ground_state": {"method": "r²SCAN+rVV10", "program": "dft", "energy_above_hull_meV_per_atom": 20, "magnetic_order": "none"}, "notes_on_the_results": {"notes": ["Miller's ratio is the powder's d over the cube of the mean linear susceptibility. The run bounds its own numerical error at 0.01 pm/V in an entry of d.", "The remaining notes are on the crystal's structure and ground state.", "In a separate calculation of its elastic constants at 0 K, a strain lowered the structure's energy, so it came out mechanically unstable. These values are for it undistorted.", "At its size, the gap in r²SCAN+rVV10 is typically 20 to 40% too narrow, by our tests, and can be under half the real one."]}, "run_times": {"this_property": ["r²SCAN DFPT Raman tensors and χ⁽²⁾ with their ground state (9 atoms, 98 k-points, 507-point k-mesh for the density and further k-points of its own for the field's response): 3.2 min on 16 vCPUs (Intel Xeon)."]}}